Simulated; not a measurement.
{"fragment": "cyclo[C(CHC)CHCHCHCH]", "formula": "C7H5", "face": "Co(0001)", "about": "Part of a network of reactions for the thermal atomic layer deposition of Co on itself. The slab was cut from the crystal at rev-vdW-DF2's lattice (a = 2.478, c = 4.003 Å), and is 6.0 Å thick, with its lowest 50% of atoms held. It's a magnet in rev-vdW-DF2, with up to 1.7 μB on an atom, and the learned potentials that proposed its structures take no spin. In rev-vdW-DF2's tests of this slab with Cl, CO and an adatom, a finer k-mesh than the energies' moved an energy of adsorption by up to 0.02 eV (1.2%), a wider cell (where the site was the same) by 0.01 eV (0.7%), and more held layers by 0.02 eV (0.9%), where the percentages are of those energies' mean size. r²SCAN+rVV10 makes the clean slab a stronger magnet than rev-vdW-DF2 does (1.80 μB an atom against 1.67), and can stand apart on it: counted from CH₄ and H₂, it puts a C atom 0.67 eV higher, against at most 0.13 on the pure metals without spin.", "method": "Plane-wave PAW DFT. rev-vdW-DF2 made the structures and vibrations, from starts that learned potentials proposed, and r²SCAN+rVV10, optB88-vdW and RPBE are single points on those structures. optB88-vdW is close kin to rev-vdW-DF2, so their agreement shows little, and RPBE has no dispersion, so it binds large fragments too weakly. A star marks what is adsorbed. Each fragment is alone in its cell on a clean face, where a film that grows is crowded and rough. Energies are electronic, with no zero-point energy unless they say so. The slab is Co64, with its lowest 32 atoms held, in a cell of 0.85 nm² by 22.5 Å, with a dipole correction. Its k-mesh is 2×2 shifted for structures and 3×3 shifted for energies, which are extrapolated from a Gaussian smearing of 0.2 eV. Each energy had a search for lower electronic states. rev-vdW-DF2's also tested for a magnet, and the other methods have spin only where it found one. Free molecules and solids were relaxed in rev-vdW-DF2 too, in cells and meshes of their own, and each method has one cutoff for them and the slab. Atoms count as bonded within 1.22 times the sum of their covalent radii plus 0.1 Å, and hollows of different stacking aren't told apart. Wavenumbers are with the slab held still, so by the reduced mass the stretch of a bond to one of its atoms is too low, by up to about half where that atom is much the lighter.", "search": "The learned potential PET-MAD relaxed 112 starts, which were made by docking it at random sites. It then tried 96 changes to the lowest. Another learned potential relaxed 144 more starts. DFT relaxed 3 of the proposed structures.", "known_errors": ["Against 9 binding energies of H, O and small molecules on Ru, Rh and Ir, derived from measurements, the mean absolute error was 0.33 eV (29% of the mean size) in rev-vdW-DF2, 0.49 (43%) in r²SCAN+rVV10, 0.33 (29%) in optB88-vdW and 0.29 (25%) in RPBE. In rev-vdW-DF2, all of them were too strong. RPBE's error is mostly that of NH₃ and two alkanes, which it binds too weakly or not at all. In rev-vdW-DF2, 7 differences between them of over 0.2 eV (0.61 on average) were 25% off, and 100% had the right sign. So rev-vdW-DF2 missed our pass mark (0.2 eV and 25%, with differences under 50% off and 85% right in sign). Trends between faces are barely tested. No measured case had a halogen, a precursor or a large ligand, or was on Mo or a compound.", "A random 75 early fragments were searched again, about three times as hard and from another seed. In rev-vdW-DF2 that found a state over 0.1 eV lower (3% of a mean formation energy) in 6 of them, by at most 0.8 eV. The larger ones among them had had about 50 to 65 starts on PET-MAD, where later ones have 112."], "first_starts_that_became_something_else_on_PET-MAD": {"cyclo[C(CHC)CCHCHCH]* + H*": 5, "CCHCHCHC* + CHC* + H*": 5, "cyclo[C(CHC)CCCHCH]* + 2 H*": 3, "cyclo[C(CHC)CHCCHCH]* + H*": 2, "others": 2}, "formation_energy_eV": {"reaction": "7 CH4(g) → cyclo[C(CHC)CHCHCHCH]* + 11.5 H2(g)", "rev-vdW-DF2": 6.88, "r²SCAN+rVV10": 8.18, "optB88-vdW": 7.05, "RPBE": 9.7, "range": "2.82 eV, 35% of their mean size (1.30 eV without RPBE)", "signs": "agree"}, "in_rev-vdW-DF2": {"bonded": "C to 3 Co; C to 1 Co (×5)", "bonds_to_the_slab_Å": {"C1–Co(s)": [1.86, 1.87, 1.94], "C2–Co(s)": [2.06], "C5–Co(s)": [2.03], "C7–Co(s)": [2.3], "C9–Co(s)": [2.1], "C11–Co(s)": [2.02]}, "own_bonds_Å": {"C1–C2": 1.42, "C2–C4": 1.46, "C4–C5": 1.46, "C5–C7": 1.45, "C7–C9": 1.45, "C4–C11": 1.46, "C9–C11": 1.47}, "bader_charge_e": -0.97, "bader_charges_e": {"C1": -0.52, "C2": -0.1, "C4": -0.08, "C5": -0.14, "C7": -0.15, "C9": -0.14, "C11": -0.14}, "work_function_eV": {"clean": 5.21, "with_it": 4.23}, "d_band_centre_of_the_bonded_atoms_when_clean_eV": -1.39, "moment_of_the_cell_μB": {"clean": 106.89, "with_it": 103.43}, "largest_move_of_a_slab_atom_Å": 0.1, "wavenumbers_cm-1": "71 121 175 222 298 346 383 434 485 551 562 586 668 715 730 750 764 788 853 876 949 965 1014 1119 1154 1178 1252 1270 1294 1323 1364 3019 3062 3069 3078 3082", "poses_and_their_eV_above_it_on_the_structures_mesh": [["C to 3 Co; C to 1 Co (×5)", 0.0], ["C to 3 Co; C to 1 Co (×5)", 0.11], ["C to 3 Co; C to 1 Co (×6)", 0.13]], "structure_Å": "C1 0.00 0.00 1.23; C2 1.02 -0.54 2.05; H3 0.85 -1.43 2.67; C4 2.36 0.03 2.02; C5 3.59 -0.75 2.09; H6 3.65 -1.75 2.52; C7 4.71 0.18 2.05; H8 5.71 -0.08 2.41; C9 4.19 1.53 2.04; H10 4.71 2.37 2.51; C11 2.72 1.45 2.01; H12 2.07 2.20 2.47; Co(s) -1.25 -0.77 0.08; Co(s) 1.28 -0.81 0.02; Co(s) -0.01 1.43 0.03; Co(s) 3.77 -0.82 0.07; Co(s) 4.96 1.38 0.10; Co(s) 2.48 1.43 0.01"}, "doubts": ["Some of these results are doubtful; see the notes after them."], "notes_on_the_results": {"doubts": ["It changes the cell's moment by -3.5 μB in rev-vdW-DF2, but by -1.3 in r²SCAN+rVV10, so their magnetic states may differ."]}, "run_times": ["a search for a fragment's poses with the learned potential PET-MAD (76 atoms): 690 s on 16 vCPUs (Intel Xeon).", "relaxations with a learned potential, and not DFT (76 atoms): 23 s on one shared H100.", "rev-vdW-DF2 relaxation of a slab, 4 runs (64 to 76 atoms): 82 to 318 s each on 16 vCPUs (AMD EPYC, Intel Xeon).", "rev-vdW-DF2 single point on a slab, with a search for lower electronic states, 3 runs (64 to 76 atoms): 138 to 294 s each on 16 vCPUs (AMD EPYC, Intel Xeon).", "r²SCAN+rVV10 single point on a slab, with a search for lower electronic states, 2 runs (64 to 76 atoms): 241 to 738 s each on 16 vCPUs (AMD EPYC, Intel Xeon).", "optB88-vdW single point on a slab, with a search for lower electronic states, 2 runs (64 to 76 atoms): 164 to 277 s each on 16 vCPUs (AMD EPYC, Intel Xeon).", "RPBE single point on a slab, with a search for lower electronic states, 2 runs (64 to 76 atoms): 124 to 201 s each on 16 vCPUs (AMD EPYC, Intel Xeon).", "rev-vdW-DF2 force constants of an adsorbate by finite differences in the DFT code, 2 runs (76 atoms): 921 to 2,836 s each on 16 vCPUs (AMD EPYC, Intel Xeon)."]}